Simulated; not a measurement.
{"formula": "RhIr2B2", "space_group": "P2_1/m", "property": "orbital make-up of the electronic states", "method": {"name": "r²SCAN, with Löwdin's projections of the states", "program": "our DFT code", "known_error": "In our tests on 61 crystals, our DFT code and VASP agreed within 0.05 eV on a centre and 1 point on a share nine times in ten, but another choice of orbitals often changes a share by 10 to 60% of itself, and typically moves a centre by 0.1 eV, or by 0.3 for an early metal's d and 0.7 for a metal's p."}, "notes": ["Our DFT code projects the states on free atoms' orbitals, made orthogonal by Löwdin's method, and our own script averages over energy, so counts and shares are approximate.", "A shell's centre is the mean energy of the middle 80% of its filled states, over all its element's atoms, and its marks are the means around their 10% and 90% points. Its count includes its share of the bonds, so a formally empty shell has one too.", "Energies are from the Fermi level, and states are counted down to −12 eV, or −17 for B 2p. A shell may have gaps between its marks, so its centre is a mean and needn't be a level. Weight in a distant band can pull a mark far out, and the centre too.", "Densities of states are of both spins, and are converged to about 5%, except beside narrow peaks and in dips. Those at the Fermi level are averaged over about 0.1 eV, so beside a steep edge they take in its tail.", "The rest of the states lies in shells that aren't named, such as most elements' outer s, or in no orbital, as between the atoms. Most metals' empty p shells aren't projected on, so their neighbours' counts and shares take in part of that weight.", "These states are calculated without spin–orbit coupling, which would split Ir 5d."], "structure": {"cell": {"a": 4.114, "b": 3.535, "c": 7.96, "beta": 99.6}, "sites": [["Rh", "2e", 0.2303, 0.25, 0.4629], ["Ir", "2e", 0.5386, 0.25, 0.7954], ["Ir", "2e", 0.9389, 0.25, 0.1423], ["B", "2e", 0.4003, 0.25, 0.0473], ["B", "2e", 0.9971, 0.25, 0.6795]], "relaxed_in": "r²SCAN", "starting_structure": "a calculated one from the Alexandria database"}, "values": {"filled_shells": {"Rh 4d": {"electrons_per_atom": 8.2, "centre_eV": -2.75, "lower_mark_eV": -5.6, "upper_mark_eV": -0.6}, "Ir 5d": {"electrons_per_atom": 7.8, "centre_eV": -3.97, "lower_mark_eV": -7.6, "upper_mark_eV": -1.0}, "B 2p": {"electrons_per_atom": 2.5, "centre_eV": -5.51, "lower_mark_eV": -9.0, "upper_mark_eV": -2.2}}, "states_at_the_fermi_level_per_eV_per_atom": 0.52, "mean_states_per_eV_per_atom_in_ranges_from_the_fermi_level": {"−1.5 to 0 eV": 0.71, "−0.3 to 0 eV": 0.54, "0 to 0.3 eV": 0.45, "0 to 1.5 eV": 0.33}, "shares_at_the_fermi_level_percent": {"Ir 5d": 43, "Rh 4d": 41, "B 2p": 8, "the rest": 8}, "states_at_the_fermi_level_per_eV_per_atom_of_its_element": {"Rh 4d": 1.07, "Ir 5d": 0.55, "B 2p": 0.1}}, "ground_state": {"method": "r²SCAN", "program": "our DFT code", "energy_above_hull_meV_per_atom": 91, "magnetic_order": "none"}, "notes_on_the_results": {"notes": ["Within 1.5 eV of the Fermi level the density of states, per eV and atom and averaged over about 0.1 eV, is highest (0.92) at −1.40 eV. Within 1.5 eV of the Fermi level it is lowest (0.23) at the upper end of that range."]}, "run_times": {"this_property": ["Our DFT code, r²SCAN single point with density of states (10 atoms, 450 k-points, 2,736-point k-mesh for the density of states): 37 s on 16 vCPUs (Intel Xeon)."]}}